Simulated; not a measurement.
{"material": "amorphous In₉₁Mg₉ oxide", "family": "amorphous oxide semiconductors", "design": {"base": "In", "second": "Mg", "second_percent": 9, "third": null, "third_percent": 0, "fourth": null, "fourth_percent": 0}, "nominal_atomic_percent": {"In": 37.07, "Mg": 3.67, "O": 59.27}, "method": "One cell of this glass, which learned potentials quenched from the melt and DFT then relaxed. One cell's values scatter about the glass's. Springs kept the hot anions from pairing. So fast a quench leaves more disorder than a real glass has, and the composition may really crystallise or unmix. VASP then calculated the cells in r²SCAN+rVV10 at one k-point, without spin. A cell counts as relaxed if no force is over 0.15 eV/Å. A learned potential proposes how the ions follow a strain or a field, and directions in which it slides are pinned. That can leave one cell's modulus a fifth too high. The moduli are Voigt's averages, an upper bound. Neighbours are counted within 1.32 times the cation's usual distance to its three nearest anions, and their means are over the cations. The mean bond length averages each kind of bond's median. The formation energy is from the elements' crystals and molecules, whose runs had their own cutoff and k-meshes, with no correction. The electrons' responses are plain r²SCAN's. The spectrum is of independent electrons on a finer mesh, with the empty bands raised by HSE06's shift. Tauc's line is fitted where α is 30,000 to 200,000 per cm, and no gap is given where it ends well below the cells' lowest transitions. The index is at 633 nm, from ε∞ in a finite field, with that spectrum's dispersion.", "check_against_measurements": {"summary": "Against measurements on dense films and bulk glasses of oxides and oxynitrides, this method's mean error, and its root-mean-square error in a change, were: density 1% low and 5% (45 cases); Young's modulus 18% low and 21% (29 cases); index 1% high and 3% (34 cases); dielectric constant κ 3% low and 37% (76 cases); Tauc gap 13% low and 23% (31 cases, and 1 with no value). Over amorphous materials of all sorts, they were 1% high and 2% for 50 bond lengths, and 1% high and 13% for 53 coordination numbers. No formation energy or thermal conductivity was compared.", "properties": {"density": {"bar": "met", "least_change_taken_as_resolved": "12%"}, "Young's modulus": {"bar": "missed, with an error in a change of 21% (23% among films), against a bar of 11% and 64% for predicting no change", "least_change_taken_as_resolved": "26%"}, "refractive index": {"bar": "missed, with an error in a change of 4.1% among films, against a bar of 3.5% and 19% for predicting no change", "least_change_taken_as_resolved": "7%"}, "dielectric constant κ": {"bar": "missed, with an error in a change of 37% (45% among films), against a bar of 15% and 90% for predicting no change", "least_change_taken_as_resolved": "57%"}, "mean bond length": {"bar": "missed, with an error in a change of 2.7% among films, against a bar of 2% and 22% for predicting no change", "least_change_taken_as_resolved": "4%"}, "mean coordination number": {"bar": "missed, with an error in a change of 13% (15% among films), against a bar of 10% and 69% for predicting no change", "least_change_taken_as_resolved": "17%"}}}, "atoms_in_the_cell": {"In": 38, "Mg": 4, "O": 61}, "density_g_per_cm3": 6.698, "youngs_modulus_gpa": 115.145, "mean_coordination": 5.643, "mean_bond_length_angstrom": 2.157, "formation_energy_ev_per_atom": -1.87, "bulk_modulus_gpa": 118.135, "shear_modulus_gpa": 43.043, "failures": [], "structure_from_the_learned_potential": {"cubic_cell_side_angstrom": 11.059, "positions_angstrom": {"In": [[9.965, 0.632, 10.47], [10.577, 3.639, 0.798], [5.308, 8.809, 6.755], [10.45, 2.052, 4.072], [6.529, 9.634, 0.777], [7.825, 6.747, 6.766], [0.825, 10.127, 4.337], [3.413, 8.23, 1.327], [6.15, 7.842, 3.635], [3.877, 10.263, 9.853], [10.368, 7.087, 3.674], [0.448, 8.375, 11.03], [4.971, 4.506, 4.894], [5.92, 6.89, 9.901], [4.287, 0.979, 6.628], [8.499, 8.969, 9.006], [2.596, 7.416, 5.67], [2.226, 3.382, 6.475], [1.615, 0.21, 1.233], [3.802, 10.264, 3.746], [7.697, 2.068, 1.032], [8.115, 4.307, 9.663], [2.338, 5.018, 0.279], [4.888, 3.84, 9.387], [1.551, 2.225, 9.374], [6.551, 1.084, 3.855], [8.595, 10.171, 5.475], [8.03, 4.392, 3.887], [2.704, 6.151, 8.568], [9.432, 9.963, 2.244], [2.079, 5.003, 3.52], [10.844, 7.824, 7.129], [8.435, 6.779, 1.088], [9.758, 1.446, 7.4], [10.211, 4.648, 6.797], [7.221, 3.0, 6.563], [5.037, 4.905, 1.668], [6.583, 0.949, 9.084]], "Mg": [[10.816, 5.895, 9.508], [4.406, 1.636, 0.814], [2.943, 2.13, 3.824], [1.243, 0.046, 6.925]], "O": [[1.457, 6.702, 10.333], [2.983, 1.007, 10.481], [9.753, 6.486, 5.705], [4.87, 8.547, 10.758], [7.644, 8.534, 2.288], [3.126, 5.32, 5.546], [0.537, 1.772, 0.299], [10.28, 7.85, 1.616], [9.48, 5.346, 10.948], [5.609, 2.282, 7.789], [9.124, 2.983, 2.464], [1.288, 3.125, 4.419], [4.952, 10.501, 8.005], [3.34, 6.252, 1.832], [6.575, 3.007, 4.547], [5.043, 9.203, 2.353], [3.838, 3.881, 3.131], [10.421, 8.099, 9.259], [2.485, 0.238, 5.091], [9.14, 2.595, 10.681], [8.37, 0.187, 3.709], [0.119, 0.593, 8.683], [6.696, 7.946, 8.139], [6.905, 5.077, 5.901], [5.333, 11.011, 5.051], [9.326, 3.412, 5.273], [5.983, 5.747, 3.427], [6.623, 5.698, 0.561], [0.345, 3.058, 7.326], [0.118, 0.465, 2.904], [5.968, 1.893, 2.062], [10.042, 9.11, 4.149], [0.838, 4.118, 10.076], [2.496, 1.369, 7.606], [3.996, 3.565, 0.323], [1.254, 6.786, 4.202], [3.618, 7.692, 7.509], [0.934, 4.708, 1.833], [2.313, 9.465, 0.025], [3.316, 0.874, 2.349], [7.863, 0.879, 6.504], [7.034, 8.405, 5.441], [6.427, 5.144, 8.763], [1.225, 9.086, 6.266], [8.226, 0.009, 0.857], [8.86, 5.933, 2.953], [10.821, 10.223, 0.578], [2.118, 9.36, 2.772], [4.3, 8.375, 4.875], [7.64, 8.163, 10.681], [9.169, 5.816, 8.226], [6.56, 2.745, 10.311], [5.568, 0.159, 10.786], [8.703, 3.156, 7.972], [9.114, 8.933, 7.031], [3.958, 2.679, 5.477], [4.077, 5.839, 10.081], [10.665, 0.478, 5.723], [0.859, 6.078, 7.542], [3.068, 4.034, 8.316], [8.421, 0.004, 9.095]]}}, "structure_relaxed_by_dft": {"cubic_cell_side_angstrom": 11.046, "positions_angstrom": {"In": [[9.964, 0.636, 10.465], [10.565, 3.637, 0.798], [5.308, 8.807, 6.734], [10.423, 2.042, 4.074], [6.522, 9.628, 0.773], [7.808, 6.731, 6.764], [0.815, 10.111, 4.341], [3.412, 8.207, 1.309], [6.149, 7.82, 3.62], [3.875, 10.253, 9.834], [10.353, 7.081, 3.674], [0.449, 8.362, 11.024], [4.961, 4.49, 4.878], [5.92, 6.888, 9.884], [4.285, 0.98, 6.619], [8.496, 8.96, 8.995], [2.592, 7.403, 5.67], [2.221, 3.387, 6.472], [1.611, 0.198, 1.243], [3.794, 10.236, 3.74], [7.686, 2.077, 1.025], [8.109, 4.308, 9.651], [2.339, 5.009, 0.277], [4.89, 3.839, 9.363], [1.57, 2.225, 9.374], [6.515, 1.081, 3.827], [8.565, 10.158, 5.472], [8.012, 4.386, 3.879], [2.709, 6.155, 8.558], [9.416, 9.961, 2.251], [2.077, 5.001, 3.512], [10.829, 7.81, 7.122], [8.433, 6.774, 1.089], [9.74, 1.435, 7.406], [10.198, 4.636, 6.782], [7.203, 2.996, 6.557], [5.046, 4.864, 1.659], [6.582, 0.948, 9.062]], "Mg": [[10.81, 5.888, 9.498], [4.394, 1.636, 0.806], [2.923, 2.118, 3.822], [1.243, 0.046, 6.926]], "O": [[1.468, 6.695, 10.321], [2.988, 1.005, 10.475], [9.739, 6.471, 5.696], [4.869, 8.542, 10.74], [7.64, 8.534, 2.29], [3.125, 5.315, 5.544], [0.544, 1.773, 0.318], [10.277, 7.834, 1.621], [9.475, 5.342, 10.939], [5.591, 2.29, 7.781], [9.105, 2.984, 2.459], [1.269, 3.132, 4.421], [4.958, 10.493, 7.994], [3.353, 6.234, 1.831], [6.561, 2.994, 4.539], [5.036, 9.192, 2.346], [3.825, 3.864, 3.121], [10.416, 8.082, 9.253], [2.484, 0.235, 5.087], [9.138, 2.592, 10.662], [8.351, 0.207, 3.712], [0.131, 0.587, 8.684], [6.684, 7.949, 8.127], [6.893, 5.07, 5.886], [5.329, 10.977, 5.049], [9.3, 3.402, 5.266], [5.981, 5.725, 3.412], [6.625, 5.684, 0.554], [0.34, 3.046, 7.317], [0.114, 0.463, 2.908], [5.946, 1.942, 2.051], [10.015, 9.099, 4.157], [0.835, 4.113, 10.064], [2.503, 1.364, 7.608], [3.985, 3.554, 0.307], [1.256, 6.785, 4.195], [3.615, 7.708, 7.506], [0.932, 4.708, 1.832], [2.308, 9.451, 0.012], [3.321, 0.866, 2.351], [7.833, 0.872, 6.522], [7.03, 8.394, 5.428], [6.429, 5.151, 8.732], [1.228, 9.07, 6.262], [8.204, 0.02, 0.865], [8.84, 5.931, 2.954], [10.796, 10.204, 0.581], [2.107, 9.351, 2.755], [4.295, 8.347, 4.862], [7.636, 8.156, 10.669], [9.168, 5.811, 8.221], [6.561, 2.749, 10.29], [5.566, 0.167, 10.77], [8.69, 3.154, 7.963], [9.108, 8.931, 7.026], [3.949, 2.671, 5.467], [4.087, 5.836, 10.068], [10.642, 0.472, 5.723], [0.872, 6.066, 7.521], [3.063, 4.034, 8.309], [8.426, 0.01, 9.086]]}}, "run_times": ["melt and quench on the learned potential PET-MAD-S 1.6 (with VASP's single points, to correct its pressure), 6 runs (98 to 103 atoms): 2,649 to 7,067 s each on 16 vCPUs (AMD EPYC, Intel Xeon).", "r²SCAN+rVV10 relaxation in VASP, 6 runs (98 to 103 atoms): 740 to 3,310 s each on 16 vCPUs (AMD EPYC).", "r²SCAN response to a field in VASP, 4 runs (98 to 103 atoms): 1,623 to 3,156 s each on 16 vCPUs (AMD EPYC).", "r²SCAN+rVV10 force constants in VASP, 4 runs (98 to 103 atoms): 803 to 1,653 s each on 16 vCPUs (AMD EPYC, Intel Xeon).", "r²SCAN+rVV10 elastic constants in VASP, 5 runs (101 to 103 atoms): 1,910 to 2,467 s each on 16 vCPUs (AMD EPYC).", "HSE06 levels in VASP, 4 runs (98 to 103 atoms): 226 to 383 s each on 16 vCPUs (AMD EPYC).", "r²SCAN optical spectrum in VASP, 4 runs (98 to 103 atoms): 1,464 to 2,178 s each on 16 vCPUs (AMD EPYC, Intel Xeon).", "r²SCAN+rVV10 elastic constants in VASP, with no result: 2,155 s on 16 vCPUs (AMD EPYC)."]}